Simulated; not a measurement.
{"formula": "AuInSnSe3", "space_group": "Cmcm", "property": "electronic permittivity and Born charges", "method": {"name": "HSE06 perturbation theory, with the ions held, on the structure from r²SCAN+rVV10", "program": "dft", "known_error": "In our tests of HSE06 on 19 crystals without moments, the electronic permittivity was typically 2% from the measured one, and at worst 35% too low."}, "notes": ["The structure's stability wasn't tested in HSE06.", "The values leave out spin–orbit coupling."], "caution": "Some of these results are doubtful; see the notes after them.", "values": {"electronic_permittivity": null, "refractive_index": null, "principal_refractive_indices": null, "birefringence": null, "reflectance_below_the_gap": null, "electronic_polarisability_Å3_per_formula_unit": null, "electronic_permittivity_tensor": null, "born_charges_e": null}, "structure": {"cell": {"a": 3.977, "b": 14.093, "c": 10.732}, "sites": [["Au", "4c", 0, 0.339, 0.25], ["In", "4a", 0, 0, 0], ["Sn", "4c", 0, 0.6898, 0.25], ["Se", "4c", 0, 0.0508, 0.25], ["Se", "8f", 0, 0.3671, 0.0232]], "relaxed_in": "r²SCAN+rVV10", "starting_structure": "a calculated one from the Open Quantum Materials Database"}, "ground_state": {"method": "r²SCAN+rVV10", "program": "dft", "energy_above_hull_meV_per_atom": 29, "magnetic_order": "none"}, "notes_on_the_results": {"notes": ["The numbers that follow are only as calculated, and are too unsure to count as results. The response to a field didn't converge with the k-points of our usual mesh, and no finer one was run.", "Electronic permittivity ε∞, with the ions held: 11.01 along a, 10.87 along b and 12.04 along c, with a mean of 11.31. Well below the gap and above the vibrations, the mean gives a refractive index of 3.363, and the birefringence is 0.174.", "Born charges in e, as means over directions: Au +0.78 (principal values +0.09, +0.22 and +2.05), In +4.05 (principal values +3.02, +4.14 and +4.99), Sn +3.86 (principal values +3.21, +3.74 and +4.61), Se1 −3.33, Se2 −2.68 (principal values −3.73, −2.26 and −2.06).", "Where the gap without exact exchange is narrow or closed, as it is here, HSE06's electronic permittivity can be far off.", "The remaining notes are on the crystal's structure and ground state.", "In r²SCAN+rVV10, a gap as narrow as this crystal's is often half the real one, or less."]}, "run_times": {"this_property": ["HSE06 single point (12 atoms, 24 k-points): 36 s on 16 vCPUs (Intel Xeon).", "HSE06 DFPT permittivity and Born charges with their ground state (12 atoms, 24 k-points): 17 min on 32 vCPUs (Intel Xeon).", "Together these used 9.0 vCPU-hours."]}}